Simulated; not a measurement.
{"formula": "Al17O21N3", "space_group": "P1", "property": "point defect", "of": {"defect": "O vacancy", "site": ["O", "1a", 0.8399, 0.5764, 0.8219]}, "method": {"name": "HSE06 supercell at one k-point, with the atoms held where r²SCAN left them after a search in PBEsol, and corrected for its size", "program": "VASP 6.6.1, with our DFT code for the band gap and the permittivities, and pydefect 0.10.1 for the correction", "known_error": "Seven anion vacancies' levels were 0.5 eV from measured ones on average."}, "notes": ["The remaining notes are on the crystal's structure and ground state.", "The gap in r²SCAN is typically 20 to 30% too narrow, by our tests."], "caution": "Some of these results are doubtful; see the notes after them.", "values": {"host_band_gap_eV": 5.87, "stable_charges": [2, 1, 0], "further_charges_may_be_stable": true, "transition_levels": [{"charges": "+2/+1", "above_valence_band_eV": 2.24, "below_conduction_band_eV": 3.63}, {"charges": "+1/0", "above_valence_band_eV": 2.67, "below_conduction_band_eV": 3.2}]}, "structure": {"cell": {"a": 5.656, "b": 7.923, "c": 9.643, "alpha": 66.24, "beta": 73, "gamma": 89.6}, "sites": [["Al", "1a", 0, 0, 0], ["Al", "1a", 0.0035, 0.9971, 0.5058], ["Al", "1a", 0.0824, 0.7012, 0.8335], ["Al", "1a", 0.1705, 0.1707, 0.6706], ["Al", "1a", 0.1809, 0.6571, 0.1637], ["Al", "1a", 0.2632, 0.6252, 0.5082], ["Al", "1a", 0.3358, 0.3366, 0.8489], ["Al", "1a", 0.3517, 0.3309, 0.3306], ["Al", "1a", 0.419, 0.0327, 0.1677], ["Al", "1a", 0.5026, 0.9963, 0.5072], ["Al", "1a", 0.5951, 0.9652, 0.8413], ["Al", "1a", 0.6521, 0.6619, 0.6833], ["Al", "1a", 0.6692, 0.6589, 0.1627], ["Al", "1a", 0.744, 0.3687, 0.505], ["Al", "1a", 0.8243, 0.3295, 0.8465], ["Al", "1a", 0.8287, 0.8228, 0.3447], ["Al", "1a", 0.9233, 0.294, 0.1779], ["O", "1a", 0.0096, 0.2475, 0.0021], ["O", "1a", 0.0145, 0.2391, 0.5029], ["O", "1a", 0.1456, 0.904, 0.1723], ["O", "1a", 0.1682, 0.4164, 0.1891], ["O", "1a", 0.1678, 0.4046, 0.6833], ["O", "1a", 0.1694, 0.9242, 0.6612], ["O", "1a", 0.3206, 0.089, 0.843], ["O", "1a", 0.3272, 0.0814, 0.3427], ["O", "1a", 0.338, 0.5754, 0.8327], ["O", "1a", 0.3429, 0.5828, 0.3256], ["O", "1a", 0.4944, 0.7577, 0.0202], ["O", "1a", 0.504, 0.2407, 0.9958], ["O", "1a", 0.6619, 0.4175, 0.6837], ["O", "1a", 0.6679, 0.4205, 0.1813], ["O", "1a", 0.6804, 0.9111, 0.6662], ["O", "1a", 0.6897, 0.9046, 0.1726], ["O", "1a", 0.8415, 0.0676, 0.3468], ["O", "1a", 0.8399, 0.5764, 0.8219], ["O", "1a", 0.8477, 0.5951, 0.326], ["O", "1a", 0.9982, 0.7589, 0.5003], ["O", "1a", 1.0001, 0.7455, 0.0138], ["N", "1a", 0.4823, 0.2355, 0.5063], ["N", "1a", 0.5239, 0.7585, 0.506], ["N", "1a", 0.8615, 0.0944, 0.8359]], "relaxed_in": "r²SCAN", "starting_structure": "a calculated one from the Materials Project"}, "ground_state": {"method": "r²SCAN", "program": "our DFT code", "energy_above_hull_meV_per_atom": 52, "magnetic_order": "none"}, "notes_on_the_results": {"notes": ["Charges from +2 to 0 were calculated, in a supercell of 82 atoms whose images lie 9.6 Å apart. There, at one mean-value k-point, away from Γ, VASP relaxed eight defect structures with PBEsol, and then, with r²SCAN, the best at each charge that the defect held. A relaxation stops, often at its first step in the second functional, once it is predicted to gain under 4 meV more in the first or 8 meV in the second, and that gain is counted. One that runs out of steps may have up to 50 meV left. The size correction (after Kumagai and Oba) uses a static permittivity of 8.9 to 9.5 by axis. Of three sites it is on the one that is lowest at a charge of +2, by 0.68 and 1.13 eV in PBEsol. Its other charges were started only there, and on another site its levels may differ. Of the 21 sites that O has, only three were calculated.", "VASP then ran HSE06 on three of the defect's structures and on the perfect cell, with the atoms held. Those are the states that were stable in r²SCAN or might become so, and the hybrid hasn't tested any other charge. The valence-band top is the perfect cell's highest level, moved by r²SCAN's step from its k-point to the true top, and the gap of 5.9 eV is HSE06's by our DFT code.", "As the Fermi level rises through the gap, the defect's charge seems to go from +2 to +1, then 0. (+2/+1) lies 2.24 eV above the valence-band top and 3.63 eV below the conduction-band bottom. (+1/0) lies 2.67 eV above the valence-band top and 3.20 eV below the conduction-band bottom. No negative state was found to be stable in the gap.", "Counting from the valence-band top, the study from r²SCAN's energies, in the same gap, has (+2/+1) at 2.20 eV; (+1/0) at 2.80 eV.", "At a charge of +2, its 3 nearest Al (at first 1.75 to 1.87 Å away) move by 0.2 to 0.7 Å outwards. At a charge of +1, with one unpaired electron and 34% of the atoms' spin on one Al, its 3 nearest Al (at first 1.75 to 1.87 Å away) move about 0.1 Å outwards. At a charge of 0, its 3 nearest Al (at first 1.75 to 1.87 Å away) move by up to 0.2 Å inwards.", "No run was made at a negative charge, since the search stops where PBEsol shows no level of the defect's own for more electrons, so such a state isn't ruled out.", "The study in r²SCAN has these doubts, which the hybrid hasn't tested. A separate search, for the crystal's doping limits, found this defect lower, with a formation energy at the valence-band top of −3.70 eV at a charge of +3, though perhaps on another site. So a stable charge or a level may be missing or wrong here.", "HSE06 often makes so wide a gap too narrow, by a few tenths of an eV or, in the widest, by over 2 eV, so levels may lie further from one edge or both than is given, and one just inside the true gap may be missed."]}, "run_times": {"this_property": ["Our DFT code, r²SCAN single point (41 atoms, 36 k-points): 31 s on 4 vCPUs (Intel Xeon 6975P-C).", "Our DFT code, HSE06 single point with band energies (41 atoms, 16 k-points, bands at 2 k-points): 3.2 min on 16 vCPUs (AMD EPYC).", "Our DFT code, r²SCAN single point with band energies (41 atoms, 54 k-points, bands at 4 k-points): 38 s on 4 vCPUs (AMD EPYC 9R45).", "Our DFT code, r²SCAN DFPT Γ-point phonons, permittivity and Born charges with their ground state (41 atoms, 36 k-points, further k-points of its own for the field's response): 2.4 min on 16 vCPUs (AMD EPYC).", "pydefect, finite-size charge corrections, 10 runs: 2 to 3 s each on 4 vCPUs, summing to 23 s.", "Its runs, timed or not, include those on the perfect crystal, and the semilocal search for the defect's structures."]}}